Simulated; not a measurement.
{"formula": "RbCu2Br3", "space_group": "Cmcm", "property": "lattice thermal conductivity", "of": {"temperature_K": 300}, "method": {"name": "harmonic phonons by finite displacements in r²SCAN+rVV10", "program": "Our DFT code for the forces and phonopy 4.13 for the interpolation, with our own scripts for the force constants and sums", "known_error": "In our tests of r²SCAN, 11 of 136 crystals with a measured structure had an imaginary mode, and in 7 crystals whose lowest mode was at 20i to 73i cm⁻¹, VASP's lay within 9 cm⁻¹ of it."}, "notes": ["Wavevectors q are in the reciprocal axes of the conventional cell. After ≡ comes the shortest equivalent one.", "The remaining notes are on the crystal's structure and ground state.", "r²SCAN binds monovalent Cu in halides too weakly against divalent Cu and the metal, by 0.3 to 0.5 eV for each Cu atom in our tests against measurement. So it makes the real CuCl, CuBr and CuI unstable, and halides with less Cu too stable.", "r²SCAN+rVV10 puts Cu's and Ag's filled d levels too high, so such a compound's gap is typically 1 to 2 eV too narrow, and can close."], "caution": "Some of these results are doubtful; see the notes after them.", "structure": {"cell": {"a": 10.051, "b": 12.448, "c": 5.197}, "sites": [["Rb", "4c", 0, 0.1964, 0.25], ["Cu", "8e", 0.3294, 0, 0], ["Br", "4c", 0, 0.6115, 0.25], ["Br", "8g", 0.2089, 0.8691, 0.25]], "relaxed_in": "r²SCAN+rVV10", "starting_structure": "a calculated one from the Materials Project"}, "values": {"conductivity_W_per_m_K": null}, "ground_state": {"method": "r²SCAN+rVV10", "program": "our DFT code", "energy_above_hull_meV_per_atom": 5, "magnetic_order": "none"}, "notes_on_the_results": {"notes": ["No conductivity was calculated, since the Boltzmann equation needs every phonon to be real.", "There are imaginary modes at 1 of the 6 wavevectors that were calculated. The lowest calculated mode is 11i cm⁻¹ at the zone-boundary point q = (1, 0, 0) ≡ (0, 1, 0). It has 81% of its kinetic energy on Br and 17% on Rb. Br moves furthest. So the crystal would probably distort at 0 K, unless zero-point motion prevents it. Heat can make such a structure stable, which harmonic phonons can't show."]}, "run_times": {"this_property": ["Our DFT code, r²SCAN+rVV10 single point (12 atoms, 96 k-points): 23 s on 4 vCPUs (AMD EPYC).", "Our DFT code, r²SCAN+rVV10 single point, 48 runs: from 9 s (12 atoms, 96 k-points) to 31 s (24 atoms, 48 k-points) on 16 vCPUs (AMD EPYC), summing to 17 min.", "Our DFT code, r²SCAN DFPT permittivity and Born charges with their ground state (12 atoms, 54 k-points, further k-points of its own for the field's response): 40 s on 16 vCPUs (Intel Xeon).", "phonopy, phonon spectrum and thermal properties from given force constants (12 atoms): 4 s on 4 vCPUs (Intel Xeon).", "phonopy, phonon density of states from given force constants (12 atoms): 1 s on 4 vCPUs (Intel Xeon).", "Together these used 4.7 vCPU-hours."]}}